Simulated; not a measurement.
{"material": "amorphous SiO₂/largely crystalline HfO₂ with an oxide layer of Mg, at 3.6×10¹⁴ cations/cm²", "family": "thinner and thicker dipole layers between amorphous silica and largely crystalline hafnia", "design": {"dopant": "Mg", "codopant": null, "share": 50, "cations": 4}, "added_cations_1e14_per_cm2": {"Mg": 3.63}, "method": "Learned potentials made this structure. NEP89 quenched the two films, and PET-MAD relaxed them, and then, with every mass set to 25 u, melted the middle of the stack at 5000 K, held it at 3200 K for 4.5 ps, cooled it to 1400 K in 9 ps and then to 100 K, and relaxed it. r²SCAN at 500 eV (PAW, Γ point, dipole correction) then relaxed it for up to 12 steps, towards 0.12 eV/Å. Atoms tagged 0 stayed where the potentials put them, and those tagged 2 moved as one body. The undoped stacks' and crystalline oxides' values were calculated beforehand in the DFT code, with the same PAW files. A threshold shift is the vacuum step of a blank, which is the same stack with a layer of HfO₂, less this stack's. The blank's layer has as many cations as this one. What HSE06 adds to the blank is taken from a blank with eight. No cell was tested for whether bonds still join the silica to the hafnia.", "check_against_measurements": "At this dose the method failed its check. With La, Al and Y, mean shifts from the blank were 0.165 V off, where predicting no shift gives 0.166, though the three came out in the measured order. From the stack with no layer, which wasn't the check's zero, they were 0.05 V off. The measured values were interpolated or scaled from other doses, and the other elements and quantities are unchecked at this one. Measured with Mg alone, in other stacks: −0.2 V (Ritzenthaler et al., ICICDT 2015) and −0.5 V (Sato et al., VLSI Symposium 2008), both at unknown doses.", "limits": "There is no silicon channel, gate metal or fixed charge, and the layer was put at the interface by hand. The potentials have no explicit long-range electrostatics. PET-MAD's energies favour large dipoles more than r²SCAN's do, so it probably exaggerates differences between layers. The slab's free faces can set its gap. The melt's height is fixed by an assumed volume for each oxide, which the added thickness mostly repeats.", "note": "This is one small glass. Its step scatters from glass to glass by 0.6 to 1.2 V, depending on the layer, so only the mean of many is a prediction. A state's shares are as the DFT code divides it among the atoms, and another division would give other shares.", "zero_of_the_shifts": "The blank only adds HfO₂ to HfO₂, which should shift nothing, yet its vacuum step lies 0.21 ± 0.05 V from that of the stack with no layer, for an unknown cause. So the zero of these shifts is unsure by about that much, and those from the blank were mostly more negative than the measured ones.", "threshold_shift_of_all_cells_V": {"mean": -0.235, "standard_error": 0.078, "cells": 127, "mean_from_the_stack_with_no_layer": -0.021}, "r2SCAN": {"vacuum_step_hafnia_less_silica_eV": -1.475, "slab_gap_eV": 3.399, "highest_filled_state_shares": {"O": 0.95, "Si": 0.02, "Hf": 0.0, "Mg": 0.02}, "lowest_empty_state_shares": {"O": 0.43, "Si": 0.02, "Hf": 0.53, "Mg": 0.02}, "threshold_shift_V": 0.488, "largest_force_left_eV_per_angstrom": 0.103, "dopants": {"Mg": {"effective_coordination_number": 3.5, "oxygen_bond_angstrom": 1.971, "share_of_its_oxygens_on_Si": 0.62, "share_of_its_oxygens_on_Hf": 0.69}}, "Si_O_Si_bridges": 42, "oxygens_on_one_Si": 12, "O_O_bonds": 0}, "structure_from_the_learned_potentials": {"cell_angstrom": [10.5, 10.5, 27.0], "elements": "O O Si O O O O O O Si Si O Si Si Si O O O Si O O O Si O O O Si Si O O Si O O O Si O Si O O Si O O O O O Si O Si O Si Si O O Si Si Si O O O O O Si O O O O Si Si O O O O Hf Hf O Hf O O Hf O Hf O O Hf Hf O Hf O Hf O O O O O O Hf O O O O O Hf O Hf O O Hf Hf O O Hf O O O O O O O O O Hf O O O O Hf O O Hf Hf Hf O O Hf O Hf Hf O O O O O Hf O O Mg Mg Mg Mg O O O", "tags": "10000100011111010100010000011110100100011101110110011100100100010010101011121212111122212122221111112211112121212221212212112212111122222222112211111111", "positions_angstrom": [[5.418, 4.34, 10.03], [2.27, 1.735, 8.243], [4.449, 5.534, 6.045], [8.019, 7.15, 5.053], [8.524, 3.012, 6.277], [0.108, 7.368, 10.292], [5.318, 6.712, 5.305], [0.569, 9.319, 8.493], [6.514, 10.289, 7.543], [2.789, 0.737, 9.44], [8.002, 8.124, 13.512], [6.024, 8.357, 9.641], [1.136, 2.548, 13.99], [0.412, 1.108, 11.433], [6.81, 8.898, 8.361], [10.213, 2.039, 14.644], [5.598, 1.404, 5.68], [8.353, 9.101, 9.044], [6.651, 0.181, 5.945], [6.735, 7.722, 7.251], [9.37, 0.597, 7.696], [4.494, 0.574, 12.902], [8.494, 4.187, 7.39], [1.124, 5.967, 8.168], [9.398, 8.479, 6.744], [2.342, 7.92, 7.022], [1.857, 1.486, 6.655], [9.573, 3.65, 10.06], [4.107, 1.189, 10.283], [0.155, 5.503, 15.77], [6.501, 3.91, 11.17], [7.057, 4.287, 8.09], [5.408, 7.716, 12.031], [2.818, 5.676, 5.951], [5.484, 4.293, 8.435], [0.113, 4.796, 10.414], [4.62, 2.615, 6.178], [8.17, 0.663, 5.508], [8.886, 5.684, 6.974], [6.388, 8.685, 11.176], [7.391, 9.587, 13.81], [7.88, 8.19, 11.792], [1.88, 10.378, 6.423], [9.922, 10.473, 12.014], [10.028, 2.217, 10.649], [0.975, 6.109, 9.847], [4.791, 5.529, 7.641], [1.381, 5.372, 14.722], [6.228, 10.29, 11.26], [1.972, 9.331, 7.657], [1.638, 6.504, 6.702], [8.051, 3.917, 10.69], [1.308, 1.823, 12.579], [5.718, 6.411, 13.023], [9.27, 1.555, 6.373], [6.573, 7.714, 5.631], [2.412, 6.058, 10.556], [0.367, 1.914, 6.096], [4.869, 4.063, 5.446], [6.051, 2.408, 11.641], [4.868, 2.918, 7.779], [9.285, 6.987, 6.091], [3.149, 9.836, 8.649], [6.255, 5.059, 12.313], [9.59, 3.572, 8.418], [6.321, 9.27, 5.158], [5.167, 1.042, 11.506], [9.541, 9.507, 8.0], [1.557, 0.492, 10.454], [3.066, 2.214, 5.858], [1.139, 4.17, 13.688], [0.346, 6.641, 5.7], [4.617, 4.645, 17.826], [8.576, 4.643, 17.809], [1.382, 8.055, 16.102], [3.102, 0.782, 20.41], [6.609, 0.532, 18.178], [8.352, 9.874, 19.931], [4.889, 9.715, 17.817], [6.601, 7.469, 21.944], [10.002, 1.78, 16.74], [6.735, 1.417, 14.621], [10.161, 5.947, 18.307], [5.579, 10.403, 14.413], [10.102, 6.03, 20.421], [3.098, 4.656, 21.895], [8.356, 3.365, 21.518], [6.936, 6.944, 14.007], [4.854, 8.617, 21.515], [8.081, 8.452, 16.145], [1.354, 7.146, 20.129], [4.851, 1.9, 20.124], [4.853, 7.148, 20.126], [3.1, 9.906, 21.878], [6.465, 8.407, 18.051], [8.305, 9.74, 17.768], [8.276, 5.98, 16.339], [1.341, 0.651, 16.613], [9.917, 0.585, 18.358], [5.109, 8.503, 15.488], [10.101, 7.468, 21.944], [3.102, 6.029, 20.421], [5.037, 2.985, 16.845], [1.372, 4.911, 17.729], [8.617, 0.436, 16.162], [10.474, 3.467, 17.713], [6.601, 6.032, 20.418], [3.219, 1.861, 16.701], [10.106, 2.215, 21.938], [4.699, 0.472, 16.163], [8.352, 8.62, 21.516], [2.54, 5.257, 15.891], [8.357, 4.624, 19.938], [1.356, 1.9, 20.119], [1.348, 9.872, 19.931], [8.175, 2.943, 16.948], [6.604, 9.912, 21.887], [3.317, 8.506, 17.45], [4.858, 9.873, 19.932], [10.107, 4.658, 21.895], [1.457, 9.495, 17.705], [3.102, 2.212, 21.944], [6.594, 5.515, 18.204], [4.292, 6.275, 13.721], [4.848, 4.622, 19.939], [4.852, 3.365, 21.519], [4.851, 6.084, 16.402], [6.603, 4.659, 21.889], [3.352, 7.261, 15.642], [6.601, 7.093, 16.554], [9.87, 7.417, 16.018], [3.057, 5.909, 18.364], [8.351, 7.149, 20.127], [10.104, 0.781, 20.411], [6.602, 2.218, 21.94], [1.352, 8.616, 21.516], [6.602, 0.783, 20.412], [3.105, 7.466, 21.947], [10.102, 9.91, 21.886], [8.354, 1.9, 20.124], [9.485, 7.83, 14.002], [2.786, 3.402, 17.881], [1.355, 3.364, 21.517], [1.352, 4.62, 19.936], [10.075, 8.629, 17.709], [2.835, 6.331, 12.32], [8.586, 0.732, 14.158], [9.715, 8.758, 11.07], [6.629, 1.856, 16.556], [3.224, 0.482, 18.308], [2.394, 2.366, 14.975], [1.848, 6.706, 13.951]]}, "structure_after_r2SCAN": {"cell_angstrom": [10.5, 10.5, 27.0], "elements": "O O Si O O O O O O Si Si O Si Si Si O O O Si O O O Si O O O Si Si O O Si O O O Si O Si O O Si O O O O O Si O Si O Si Si O O Si Si Si O O O O O Si O O O O Si Si O O O O Hf Hf O Hf O O Hf O Hf O O Hf Hf O Hf O Hf O O O O O O Hf O O O O O Hf O Hf O O Hf Hf O O Hf O O O O O O O O O Hf O O O O Hf O O Hf Hf Hf O O Hf O Hf Hf O O O O O Hf O O Mg Mg Mg Mg O O O", "tags": "10000100011111010100010000011110100100011101110110011100100100010010101011121212111122212122221111112211112121212221212212112212111122222222112211111111", "positions_angstrom": [[5.408, 4.372, 10.026], [2.27, 1.735, 8.243], [4.449, 5.534, 6.045], [8.019, 7.15, 5.053], [8.524, 3.012, 6.277], [-0.004, 7.343, 10.234], [5.318, 6.712, 5.305], [0.569, 9.319, 8.493], [6.514, 10.289, 7.543], [2.789, 0.744, 9.432], [7.896, 8.214, 13.53], [5.999, 8.401, 9.636], [0.965, 2.694, 13.911], [0.385, 1.112, 11.4], [6.81, 8.898, 8.361], [10.034, 2.191, 14.548], [5.598, 1.404, 5.68], [8.348, 9.098, 9.038], [6.651, 0.181, 5.945], [6.735, 7.722, 7.251], [9.37, 0.597, 7.696], [4.378, 0.64, 12.833], [8.494, 4.187, 7.39], [1.124, 5.967, 8.168], [9.398, 8.479, 6.744], [2.342, 7.92, 7.022], [1.857, 1.486, 6.655], [9.557, 3.653, 10.059], [4.112, 1.242, 10.226], [0.003, 5.618, 15.689], [6.484, 3.961, 11.177], [7.057, 4.287, 8.09], [5.33, 7.772, 12.005], [2.818, 5.676, 5.951], [5.484, 4.293, 8.435], [0.126, 4.775, 10.415], [4.62, 2.615, 6.178], [8.17, 0.663, 5.508], [8.886, 5.684, 6.974], [6.328, 8.741, 11.174], [7.261, 9.669, 13.8], [7.808, 8.249, 11.811], [1.88, 10.378, 6.423], [9.913, 10.459, 11.959], [9.982, 2.2, 10.608], [0.933, 6.116, 9.835], [4.791, 5.529, 7.641], [1.229, 5.51, 14.642], [6.184, 10.346, 11.256], [1.972, 9.331, 7.657], [1.638, 6.504, 6.702], [8.041, 3.944, 10.705], [1.213, 1.901, 12.552], [5.633, 6.47, 13.002], [9.27, 1.555, 6.373], [6.573, 7.714, 5.631], [2.365, 6.153, 10.546], [0.367, 1.914, 6.096], [4.869, 4.063, 5.446], [6.016, 2.464, 11.643], [4.868, 2.918, 7.779], [9.285, 6.987, 6.091], [3.149, 9.836, 8.649], [6.231, 5.13, 12.306], [9.59, 3.572, 8.418], [6.321, 9.27, 5.158], [5.129, 1.107, 11.475], [9.541, 9.507, 8.0], [1.574, 0.508, 10.466], [3.066, 2.214, 5.858], [0.975, 4.313, 13.595], [0.346, 6.641, 5.7], [4.414, 4.793, 17.755], [8.382, 4.769, 17.736], [1.214, 8.138, 16.112], [2.899, 0.971, 20.33], [6.417, 0.717, 18.09], [8.149, 10.063, 19.851], [4.718, 9.89, 17.758], [6.398, 7.658, 21.864], [9.819, 1.94, 16.651], [6.567, 1.524, 14.533], [9.963, 6.136, 18.186], [5.432, 10.499, 14.366], [9.898, 6.219, 20.341], [2.895, 4.845, 21.815], [8.152, 3.554, 21.438], [6.812, 7.044, 14.012], [4.65, 8.806, 21.435], [7.941, 8.572, 16.144], [1.15, 7.335, 20.049], [4.647, 2.089, 20.044], [4.649, 7.337, 20.046], [2.897, 10.095, 21.798], [6.274, 8.582, 17.989], [8.132, 9.915, 17.707], [8.084, 6.086, 16.276], [1.152, 0.781, 16.545], [9.701, 0.801, 18.29], [4.948, 8.624, 15.417], [9.897, 7.657, 21.864], [2.899, 6.218, 20.341], [4.844, 3.144, 16.769], [1.184, 5.054, 17.639], [8.454, 0.575, 16.082], [10.268, 3.627, 17.646], [6.398, 6.221, 20.338], [3.036, 2.015, 16.634], [9.903, 2.404, 21.858], [4.504, 0.619, 16.075], [8.149, 8.809, 21.436], [2.386, 5.366, 15.814], [8.154, 4.813, 19.858], [1.153, 2.089, 20.039], [1.144, 10.06, 19.851], [7.986, 3.089, 16.848], [6.401, 10.101, 21.807], [3.164, 8.671, 17.388], [4.654, 10.062, 19.852], [9.904, 4.847, 21.815], [1.301, 9.643, 17.646], [2.899, 2.401, 21.864], [6.399, 5.679, 18.145], [4.203, 6.322, 13.684], [4.644, 4.811, 19.859], [4.648, 3.554, 21.439], [4.682, 6.227, 16.354], [6.399, 4.848, 21.809], [3.19, 7.387, 15.608], [6.429, 7.234, 16.506], [9.71, 7.506, 16.088], [2.85, 6.079, 18.271], [8.147, 7.338, 20.047], [9.901, 0.97, 20.331], [6.399, 2.407, 21.86], [1.149, 8.804, 21.436], [6.399, 0.972, 20.332], [2.901, 7.655, 21.867], [9.898, 10.099, 21.806], [8.15, 2.088, 20.044], [9.366, 7.908, 14.042], [2.596, 3.552, 17.817], [1.152, 3.553, 21.437], [1.149, 4.809, 19.856], [9.915, 8.824, 17.704], [2.764, 6.423, 12.31], [8.419, 0.857, 14.102], [9.644, 8.739, 11.068], [6.432, 2.029, 16.451], [3.032, 0.651, 18.235], [2.195, 2.541, 14.938], [1.745, 6.854, 13.906]]}, "run_times": ["melt and quench of 2 cells with the learned potential PET-MAD, 64 runs (152 atoms): 2,771 to 5,399 s each on 4 vCPUs (AMD EPYC, Intel Xeon).", "r²SCAN relaxation, 128 runs (152 atoms): 72 to 537 s each on 16 vCPUs (AMD EPYC, Intel Xeon).", "HSE06 single point, 4 runs (152 atoms): 340 to 747 s each on 16 vCPUs (AMD EPYC, Intel Xeon)."]}